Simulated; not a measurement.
{"formula": "ZnInGaO4", "space_group": "R3m", "property": "point defect", "of": {"defect": "Zr on Zn's site"}, "method": {"name": "HSE06 supercell at one k-point, with the atoms relaxed from where r²SCAN left them after a search in PBEsol, and corrected for its size, with r²SCAN's changes of energy in a larger supercell of 175 atoms", "program": "VASP 6.6.1, with our DFT code for the band gap and the permittivities, and pydefect 0.10.1 for the correction", "known_error": "Twelve levels of V to Ni in five semiconductors, none an oxide or halide, lay 0.2 eV too near the valence band on average and up to 0.75; those tests had no larger supercell, no relaxation in the hybrid and no 4d or 5d guest. This method failed a later check on impurities of many sorts, though it would have passed without the cases in Ge. It missed 11 of 52 measured levels, and we allowed at most a fifth. With each missed one put at a band edge, it was off by 17% of the gap on average, and a guess of mid-gap by 24%. That leaves out 54 more, which it hadn't settled or hadn't been run for. Of the 33 in hosts other than Ge it missed 2, and was off by 9%, against that guess's 24%."}, "notes": ["Charges from +2 to 0 were calculated, in a supercell of 63 atoms whose images lie 9.9 Å apart. There, at one mean-value k-point, away from Γ, VASP relaxed eleven defect structures with PBEsol, and then, with r²SCAN, the best at each charge that the defect held. A relaxation stops, often at its first step in the second functional, once it is predicted to gain under 4 meV more in the first or 8 meV in the second, and that gain is counted. One that runs out of steps may have up to 50 meV left. The size correction (after Kumagai and Oba) uses a static permittivity of 9.4 to 13.0 by axis.", "Each charge's spin was chosen at a k-point that splits degenerate levels, and in PBEsol unless another came close there, so a higher one may be the true one. Only the nearest neighbours are listed, so longer bonds may be left out.", "The remaining notes are on the crystal's structure and ground state.", "The gap of an oxide of Zn, Cd, In or tetravalent Sn in r²SCAN is often half the real one."], "caution": "Some of these results are doubtful; see the notes after them.", "structure": {"cell": {"a": 3.311, "c": 25.764}, "sites": [["Zn", "3a", 0, 0, 0], ["In", "3a", 0, 0, 0.2157], ["Ga", "3a", 0, 0, 0.4316], ["O", "3a", 0, 0, 0.0977], ["O", "3a", 0, 0, 0.3553], ["O", "3a", 0, 0, 0.5074], ["O", "3a", 0, 0, 0.9235]], "relaxed_in": "r²SCAN", "starting_structure": "a calculated one from the Materials Project"}, "values": {"host_band_gap_eV": 3.03, "stable_charges": [2, 1, 0], "further_charges_may_be_stable": true, "transition_levels": [{"charges": "+2/+1", "above_valence_band_eV": 2.92, "below_conduction_band_eV": 0.11, "kind": "shallow donor"}, {"charges": "+1/0", "above_valence_band_eV": 3.0, "below_conduction_band_eV": 0.03, "kind": "shallow donor"}]}, "ground_state": {"method": "r²SCAN", "program": "our DFT code", "energy_above_hull_meV_per_atom": 22, "magnetic_order": "none"}, "notes_on_the_results": {"notes": ["VASP then relaxed the perfect cell and two of the defect's structures in HSE06, on the same lattice. The perfect cell's atoms moved by up to 0.02 Å, which gained 0.02 eV, and the defect's structures were given the same moves beforehand. The valence-band top is the perfect cell's highest level, moved by r²SCAN's step from its k-point to the true top. The gap of 3.03 eV is HSE06's by our DFT code on r²SCAN's structure, plus the 0.02 eV by which relaxing widened it at the cell's k-point.", "With r²SCAN, VASP also relaxed the states that are stable or nearly so in a larger supercell, of 175 atoms whose images lie 12.8 Å apart, and corrected them likewise. That changed their energies by −0.07 eV at +2. HSE06 wasn't run in that cell, and its energies at those charges are given the same changes.", "As the Fermi level rises through the gap, the defect's charge goes from +2 to +1, then 0. (+2/+1) is shallow: no deeper state of its electron was found, and a hydrogen-like model with a calculated band mass of 0.23 free-electron masses binds it by roughly 0.11 eV. (+1/0) is shallow: no deeper state of its electron was found, and a hydrogen-like model with a calculated band mass of 0.23 free-electron masses binds it by roughly 0.029 eV. No negative state was found to be stable in the gap.", "Counting from the valence-band top, the study from r²SCAN's energies, in HSE06's gap of 3.01 eV on r²SCAN's structure, has (+2/+1) shallow, about 0.11 eV from the conduction-band bottom by a hydrogen-like model; (+1/0) shallow, about 0.029 eV from the conduction-band bottom by a hydrogen-like model.", "At a charge of +2, it has 5 O at 1.98 to 2.33 Å, where Zn had 5 O at 1.98 to 2.53 Å.", "In HSE06 some of the charge is in a band at a charge of +1, so that state is left out.", "The defect's own relaxation in HSE06 gained 0.02 eV at +2.", "Where Zr has a partly filled d or f shell, its levels are less sure, since its starting structures and spins come from semilocal functionals, and a hybrid too can misplace such a shell. No run was made at a negative charge, since the search stops where PBEsol shows no level of the defect's own for more electrons, so such a state isn't ruled out.", "These further numbers aren't settled. A state at a charge of +1 isn't counted, since some of the charge is in a band. If it is counted, then by HSE06's own states, at +2 and +1, (+2/+1) lies 0.35 eV inside the conduction band. The energy of so spread an electron depends on the cell. At its one k-point, the perfect crystal's lowest empty level lies 0.98 eV above the conduction-band bottom, and the electron gains up to 0.18 eV by exchange with itself.", "A shallow level's depth isn't the hybrid's own, since the model takes its mass and permittivity from the study in r²SCAN. HSE06 often makes so wide a gap too narrow, by a few tenths of an eV or, in the widest, by over 2 eV, so levels may lie further from one edge or both than is given, and one just inside the true gap may be missed.", "The functionals r²SCAN, HSE06 and DD-RSH-CAM agree that this defect can turn positive (a donor level), and that it is stable at a charge of +2, +1 and 0. A level counts here however deep it is, and needn't dope the crystal. Further charges may be stable in each. Of the levels that can be compared, (+2/+1) differs most: r²SCAN, HSE06 and DD-RSH-CAM make it shallow by the same hydrogen-like model, and differ by 2% of the gap. These results aren't independent: each hybrid starts from r²SCAN's structures and spins and tries no other charge, and r²SCAN takes HSE06's band edges.", "Across a series of dopants on Zn's site in this crystal, r²SCAN, HSE06 and DD-RSH-CAM mostly agree on the trend of the levels that all three give as values. Among 15 dopants, 74 pairs of those levels have the same charges and lie at least 5% of the gap apart in some functional, and all three put 62 of these pairs in the same order. That leaves out any level that one of them doesn't settle, on which they may agree less. On whether a dopant can turn positive, negative, both or neither anywhere in the gap, they agree for 13 of the 15 whose stable charges all three give."]}, "run_times": {"this_property": ["Our DFT code, r²SCAN single point (7 atoms, 121 k-points): 4 s on 4 vCPUs (AMD EPYC).", "Our DFT code, HSE06 single point with band energies (7 atoms, 121 k-points, bands at 3 k-points): 31 s on 16 vCPUs (AMD EPYC).", "Our DFT code, r²SCAN single point with band energies (7 atoms, 432 k-points, bands at 4 k-points): 5 s on 4 vCPUs (AMD EPYC).", "Our DFT code, r²SCAN DFPT Γ-point phonons, permittivity and Born charges with their ground state (7 atoms, 256 k-points, further k-points of its own for the field's response): 15 s on 16 vCPUs (AMD EPYC).", "pydefect, finite-size charge corrections, 9 runs: 2 to 3 s each on 4 vCPUs (AMD EPYC), summing to 22 s.", "Its runs, timed or not, include those on the perfect crystal, and the semilocal search for the defect's structures."]}}